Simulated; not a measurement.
{"formula": "K4CaNp3O12", "space_group": "Im-3m", "property": "magnetic ordering temperature, exchange couplings and magnons", "method": {"name": "r²SCAN+U (U = 1 eV on Np) fit to collinear orders' energies, with a classical Monte Carlo", "program": "The DFT code and UppASD 6.0.2", "known_error": "Our tests had too few crystals with such spins to give its error."}, "notes": ["The couplings are from the energies of collinear orders, with the relaxed crystal held. 11 runs were made, in cells of up to 40 atoms. The k-meshes have 18 to 27 points.", "The Curie–Weiss temperature is much rougher than an ordering temperature, and can have the wrong sign where couplings compete.", "With the same couplings, quantum spins S would have mean-field and Curie–Weiss temperatures (S + 1)/S times as large as these classical ones.", "With a U the couplings and magnons may still be too strong. Classical spins order too low, which can hide that in the temperature.", "The remaining notes are on the crystal's structure and ground state.", "The ground state's moments on neptunium are the spins alone, without the orbital moments that spin–orbit coupling brings. The real moments on neptunium, and their order, may be quite different, or they may vanish.", "With spin–orbit coupling a gap in r²SCAN+U is usually too narrow, so it needn't be nearer the real one than the gap without.", "r²SCAN+U can choose the wrong magnetic order, or give one to a crystal that really has none."], "caution": "The crystal's structure or ground state is in some doubt; see the notes after the results.", "structure": {"cell": {"a": 8.538}, "sites": [["K", "8c", 0.25, 0.25, 0.25], ["Ca", "2a", 0, 0, 0], ["Np", "6b", 0, 0.5, 0.5], ["O", "12d", 0.25, 0, 0.5], ["O", "12e", 0.2742, 0, 0]], "relaxed_in": "r²SCAN+U (U = 1 eV on Np)", "starting_structure": "a calculated one from the Alexandria database"}, "values": {"neel_temperature_K": null}, "ground_state": {"method": "r²SCAN+U", "program": "dft", "energy_above_hull_meV_per_atom": 0, "magnetic_order": "antiferromagnetic"}, "notes_on_the_results": {"notes": ["Because of the f moments of Np, none of the figures below is given as a value.", "They are fitted to E = −Σ J e·e over pairs of unit vectors, so a positive J favours parallel spins. There are 5 couplings, out to 8.5 Å, which take in those of longer bonds. Of the couplings, 2 are too small to tell from none, and taken as none. The fit misses the energies by 0.01 meV per spin, where those energies span 17 meV per spin. The spins are Np 1.0 μB, by the orders' net moments. Spin–orbit coupling is left out, and the functional describes the f moments of Np badly, so what follows may be far from the truth.", "The chief couplings in meV, each with the first atom's number of such neighbours and how their spins lie: Np–Np −4.16 (4 at 4.27 Å, opposed), −0.01 (8 at 6.04 Å, parallel), −0.07 (2 at 8.54 Å, parallel).", "All of one atom's couplings add up to: Np +16.4 meV. In such a sum each counts as positive where it favours this order. In the model, parallel spins lie 17 meV per spin above this order, with the structure held.", "In the model this order is stable against every small turn, so no spiral, canting or other order lies lower.", "In a classical Monte Carlo (UppASD) it orders at 40 K, against 64 K in mean field. The Curie–Weiss temperature is −65 K for these classical spins.", "Magnons, by UppASD's linear spin-wave theory without anisotropy: their band is 33 meV wide, and long waves travel at 12 km/s.", "The remaining notes are on the crystal's structure and ground state.", "The ground state's band edges weren't searched for again with spin–orbit coupling, so its gap with that may be too wide."]}, "run_times": {"this_property": ["r²SCAN+U single point, 4 runs (3×3×3 k-mesh, spin-polarised): from 37 s (20 atoms) to 1.9 min (40 atoms) on 4 vCPUs (Intel Xeon), summing to 4.7 min.", "r²SCAN+U single point, 7 runs (40 atoms, spin-polarised): from 38 s (3×3×3 k-mesh) to 1.9 min (18 k-points) on 16 vCPUs (Intel Xeon), summing to 9.1 min.", "UppASD, classical Heisenberg Monte Carlo temperature scan with the model's ground state and spin waves (6 spins and 42 couplings per cell, supercells of some thousands of spins): 22 s on 16 vCPUs (AMD EPYC).", "Together these used 2.8 vCPU-hours."]}}